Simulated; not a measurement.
{"formula": "AgHg2BS4", "space_group": "Pmn2_1", "property": "point defect", "of": {"defect": "Hg on Ag's site"}, "method": {"name": "HSE06 supercell at one k-point, with the atoms held where r²SCAN left them after a search in PBEsol, and corrected for its size", "program": "VASP 6.6.1, with our DFT code for the band gap and the permittivities, and pydefect 0.10.1 for the correction"}, "notes": ["Charges from +1 to −1 were calculated, in a supercell of 64 atoms whose images lie 12.1 Å apart. There, at one mean-value k-point, away from Γ, VASP relaxed twelve defect structures with PBEsol, and then, with r²SCAN, the best at each charge that the defect held. A relaxation stops, often at its first step in the second functional, once it is predicted to gain under 4 meV more in the first or 8 meV in the second, and that gain is counted. One that runs out of steps may have up to 50 meV left. The size correction (after Kumagai and Oba) uses a static permittivity of 14 to 23 by axis.", "Only the nearest neighbours are listed, so longer bonds may be left out.", "A shallow level's depth isn't the hybrid's own, since the model takes its mass and permittivity from the study in r²SCAN.", "The remaining notes are on the crystal's structure and ground state.", "r²SCAN puts Cu's and Ag's filled d levels too high, so such a compound's gap is typically 0.6 to 1.1 eV too narrow, and can close."], "values": {"host_band_gap_eV": 1.64, "stable_charges": [1, 0], "transition_levels": [{"charges": "+1/0", "above_valence_band_eV": 1.64, "below_conduction_band_eV": 0.0, "kind": "shallow donor"}]}, "structure": {"cell": {"a": 7.796, "b": 6.621, "c": 6.456}, "sites": [["Ag", "2a", 0, 0.148, 0], ["Hg", "4b", 0.2432, 0.2992, 0.4694], ["B", "2a", 0, 0.8108, 0.4944], ["S", "2a", 0, 0.0816, 0.6084], ["S", "2a", 0, 0.8099, 0.1947], ["S", "4b", 0.2088, 0.6784, 0.5848]], "relaxed_in": "r²SCAN", "starting_structure": "a calculated one from the Alexandria database"}, "ground_state": {"method": "r²SCAN", "program": "our DFT code", "energy_above_hull_meV_per_atom": 29, "magnetic_order": "none"}, "notes_on_the_results": {"notes": ["VASP then ran HSE06 on three of the defect's structures and on the perfect cell, with the atoms held. Those are the states that were stable in r²SCAN or might become so, and the hybrid hasn't tested any other charge. The valence-band top is the perfect cell's highest level, moved by r²SCAN's step from its k-point to the true top, and the gap of 1.6 eV is HSE06's by our DFT code. These values leave out spin–orbit coupling, which narrows the ground state's gap by 0.02 eV.", "As the Fermi level rises through the gap, the defect's charge goes from +1 to 0. (+1/0) is shallow: no deeper state of its electron was found, and a hydrogen-like model with a calculated band mass of 0.16 free-electron masses binds it by under 0.01 eV. No negative state was found to be stable in the gap (though the crossing (+1/−1) lies only 0.10 eV inside the conduction band).", "Counting from the valence-band top, the study from r²SCAN's energies, in the same gap, has (+1/−1) at 1.50 eV.", "At a charge of +1, it has 4 S at 2.56 to 2.62 Å, where Ag had 4 S at 2.57 to 2.60 Å."], "on_the_method": {"known_error": "This sort of defect wasn't checked systematically, but donors' levels deeper than 0.1 eV were 0.3 eV from measured ones on average, and anion vacancies' 0.5 eV."}}, "run_times": {"this_property": ["Our DFT code, r²SCAN single point (16 atoms, 36 k-points): 16 s on 4 vCPUs (Intel Xeon 6975P-C).", "Our DFT code, HSE06 single point with band energies (16 atoms, 54 k-points, bands at 2 k-points): 3.2 min on 16 vCPUs (AMD EPYC).", "Our DFT code, r²SCAN single point with band energies (16 atoms, 64 k-points, bands at 4 k-points): 21 s on 4 vCPUs (AMD EPYC).", "Our DFT code, r²SCAN DFPT Γ-point phonons, permittivity and Born charges with their ground state (16 atoms, 72 k-points, 294-point k-mesh for the density and further k-points of its own for the field's response): 2.9 min on 16 vCPUs (AMD EPYC).", "Our DFT code, r²SCAN DFPT Γ-point phonons with their ground state (16 atoms, 256 k-points): 3.3 min on 16 vCPUs (AMD EPYC).", "pydefect, finite-size charge corrections, 19 runs: 2 to 4 s each on 4 vCPUs (AMD EPYC), summing to 57 s.", "Its runs, timed or not, include those on the perfect crystal, and the semilocal search for the defect's structures."]}}